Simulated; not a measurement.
{"formula": "PuBrCl2", "space_group": "Cc", "property": "refractive index and optical absorption", "method": {"name": "r²SCAN+rVV10 by independent particles, moved to HSE06's gap, without excitons, local fields, phonons or spin–orbit coupling", "program": "dft", "known_error": "We have no test on magnets, and in our tests on 54 other crystals with direct gaps over 1.2 eV, it missed the refractive index measured below the gap by 3% on average."}, "notes": ["Spin–orbit coupling, which is left out, splits a partly filled f shell, and may change the gap and this spectrum markedly.", "The onsets share the error of HSE06's gap. We have no test on such magnets, and in our tests on four magnetic dioxides of actinides HSE06 missed the measured gap by 0.3 eV on average.", "The remaining notes are on the crystal's structure and ground state.", "A partly filled 5f shell has several states in r²SCAN, and a calculation can end in one that is up to 0.1 eV per atom above the lowest, with another gap and another ranking of the magnetic orders.", "r²SCAN puts the filled 5f levels of plutonium too high and the empty ones too low, so the real gap may be much wider than r²SCAN's, as it was by 1.5 to 2 eV in our tests of three dioxides.", "With spin–orbit coupling a gap in r²SCAN+rVV10 is usually too narrow, so it needn't be nearer the real one than the gap without.", "r²SCAN+rVV10 can choose the wrong magnetic order, or give one to a crystal that really has none."], "caution": "Some of these results are doubtful; see the notes after them.", "values": {"refractive_index_at_long_wavelengths": 1.8, "electronic_permittivity": 3.23, "refractive_index_at_589_nm": 1.84, "refractive_index_at_589_nm_by_polarisation": {"at 8° from a": 1.79, "along b": 1.83, "nearly perpendicular to the ab plane": 1.89}, "birefringence_at_long_wavelengths": 0.084, "birefringence_at_589_nm": 0.1, "abbe_number": 25, "onset_of_direct_absorption_at_1_per_μm_eV": 3.35, "onset_above_band_gap_eV": 0.08, "onset_of_direct_absorption_at_10_per_μm_eV": 3.85, "direct_absorption_at_589_nm_per_μm": 0, "efficiency_of_an_ideal_solar_cell_0.5_μm_thick_by_direct_absorption_percent": 2.0}, "structure": {"cell": {"a": 6.542, "b": 11.745, "c": 7.221, "beta": 110.51}, "sites": [["Pu", "4a", 0, 0.0917, 0], ["Br", "4a", 0.2643, 0.0815, 0.7543], ["Cl", "4a", 0.2618, 0.2492, 0.2457], ["Cl", "4a", 0.2715, 0.4237, 0.7471]], "relaxed_in": "r²SCAN+rVV10", "starting_structure": "a calculated one from the Alexandria database"}, "ground_state": {"method": "r²SCAN+rVV10", "program": "dft", "energy_above_hull_meV_per_atom": 87, "magnetic_order": "ferromagnetic"}, "notes_on_the_results": {"notes": ["Every transition is moved up by 2.41 eV, which makes the least direct gap 3.28 eV, as in HSE06. That is also its band gap, to within 0.02 eV.", "The transition across r²SCAN+rVV10's least direct gap, at Γ, is forbidden or nearly so: its Kane energy 2|p|²/m is under 0.01 eV. No transition at that point up to 3.0 eV higher has a mean Kane energy of 1 eV.", "The polarisations' onsets lie close together: their spread, from where one reaches 1 per μm to where all do, is 0.07 eV.", "Up to 10 eV, the mean ε₂, smoothed by 0.1 eV, has peaks of 0.68 at 3.9 eV, 0.67 at 4.4 eV, 1.8 at 6.1 eV and 3.2 at 8.3 eV.", "The shift exceeds the gap that it corrects, so the strength of the absorption near the edge is uncertain. Where that absorption is strong, the index is uncertain too, even at long wavelengths. In a magnet one shift for all transitions is crude, and those within an ion's own shell, which colour many such crystals, are missing. With Pu, spin–orbit coupling could lower the edge by anything from almost nothing to about 1.2 eV, and no value from this spectrum is corrected for that. If p, d or f levels of Pu form a band edge, spin–orbit coupling mixes them, which can brighten a weak or forbidden transition, though not one that parity forbids. r²SCAN+rVV10 misplaces the f levels of Pu, so the transitions from or to them are unreliable.", "The remaining notes are on the crystal's structure and ground state.", "The ground state's moments on plutonium are the spins alone, without the orbital moments that spin–orbit coupling brings. The real moments on plutonium, and their order, may be quite different, or they may vanish."]}, "run_times": {"this_property": ["HSE06 single point with band energies, 2 runs (8 atoms, 36 k-points, bands at 3 k-points, spin-polarised): 6.0 to 7.0 min each on 16 vCPUs (Intel Xeon).", "PBEsol+U single point, 2 runs (8 atoms, 12 k-points, spin-polarised): 13 to 33 s each on 4 vCPUs (Intel Xeon).", "PBEsol+U search for the lowest filling of the orbitals (8 atoms, 12 k-points, spin-polarised, light settings): 45 s on 4 vCPUs (Intel Xeon).", "r²SCAN+rVV10 single point with independent-particle optics, 2 runs (8 atoms, 192 k-points, spin-polarised): 2.4 min (1 k-point for the optics, 38 empty bands) and 9.8 min (70 empty bands, k·p interpolation between the k-points) on 16 vCPUs (Intel Xeon).", "Together these used 6.8 vCPU-hours."]}}